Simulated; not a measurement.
{"formula": "RbHgI", "space_group": "P4/nmm", "property": "refractive index and optical absorption", "method": {"name": "r²SCAN+rVV10 by independent particles, moved to HSE06's gap, without excitons, local fields, phonons or spin–orbit coupling", "program": "dft", "known_error": "In our tests on 54 crystals with direct gaps over 1.2 eV, it missed the refractive index measured below the gap by 3% on average, while Abbe numbers were about a quarter too high, and absorption near the edge was often only half the measured."}, "notes": ["If p, d or f levels of Hg and I form a band edge, spin–orbit coupling mixes them, which can brighten a weak or forbidden transition, though not one that parity forbids.", "The onsets share the error of HSE06's gap. In our tests on 150 semiconductors to which it gave 1 to 4 eV, HSE06 missed the measured gap by 0.3 eV on average, and was up to about 1 eV too narrow in ionic ones.", "The remaining notes are on the crystal's structure and ground state.", "The gap in r²SCAN+rVV10 is typically 20 to 30% too narrow, by our tests."], "caution": "Some of these results are doubtful; see the notes after them.", "values": {"refractive_index_at_long_wavelengths": 2.14, "electronic_permittivity": 4.6, "refractive_index_at_589_nm": 2.33, "refractive_index_at_589_nm_by_polarisation": {"across c": 2.38, "along c": 2.25}, "birefringence_at_long_wavelengths": 0.063, "birefringence_at_589_nm": 0.129, "abbe_number": null, "onset_of_direct_absorption_at_1_per_μm_eV": 2.86, "onset_above_band_gap_eV": 1.01, "onset_of_direct_absorption_at_10_per_μm_eV": 2.93, "direct_absorption_at_589_nm_per_μm": 0, "efficiency_of_an_ideal_solar_cell_0.5_μm_thick_by_direct_absorption_percent": 3.8}, "structure": {"origin_choice": 2, "cell": {"a": 5.05, "c": 9.562}, "sites": [["Rb", "2c", 0.25, 0.25, 0.3034], ["Hg", "2a", 0.75, 0.25, 0], ["I", "2c", 0.25, 0.25, 0.6832]], "relaxed_in": "r²SCAN+rVV10", "starting_structure": "a calculated one from the Alexandria database"}, "ground_state": {"method": "r²SCAN+rVV10", "program": "dft", "energy_above_hull_meV_per_atom": 102, "magnetic_order": "none"}, "notes_on_the_results": {"notes": ["Every transition is moved up by 0.05 eV, which makes the least direct gap 2.75 eV, as in HSE06. The band gap in HSE06 is 1.85 eV, and without phonons nothing is absorbed between the two.", "The transition across r²SCAN+rVV10's least direct gap, at Z, is forbidden or nearly so: its Kane energy 2|p|²/m is under 0.01 eV. The first transition at that point whose mean Kane energy is 1 eV or more lies 0.57 eV higher.", "The polarisations' onsets lie close together: their spread, from where one reaches 1 per μm to where all do, is 0.02 eV.", "Up to 10 eV, the mean ε₂, smoothed by 0.1 eV, has peaks of 5.1 at 3.5 eV, 7.2 at 5.1 eV and 3.9 at 8.2 eV.", "The mean index rises by 0.2112 from 656 to 486 nm, for an Abbe number of 6.3, which doesn't count, since the crystal absorbs at or near those wavelengths.", "Sunlight (AM1.5G) offers 18.2 mA/cm² above the band gap of 1.85 eV, of which a film 500 nm thick on a mirror, with no reflection at its front, absorbs 2.7 by direct transitions. With only the radiative loss of a perfect absorber with that gap, a film's efficiency would be 3.8%. With so indirect a gap a real film also absorbs with a phonon's help, as silicon does, and could be far more efficient.", "Spin–orbit coupling, which is left out, narrows the least direct gap by 0.07 eV, and may move the onsets by as much."]}, "run_times": {"this_property": ["HSE06 single point with band energies (6 atoms, 75 k-points, bands at 5 k-points): 18 s on 16 vCPUs (Intel Xeon).", "r²SCAN+rVV10 single point with independent-particle optics (6 atoms, 64 k-points, 88 bands, k·p interpolation between the k-points): 51 s on 4 vCPUs (Intel Xeon).", "r²SCAN+rVV10 single point with independent-particle optics (6 atoms, 64 k-points, 1 k-point for the optics, 17 empty bands): 30 s on 4 vCPUs (Intel Xeon).", "Together these used 10 vCPU-minutes."]}}